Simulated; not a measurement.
{"formula": "EuGaTeO6", "space_group": "P312", "property": "orbital make-up of the electronic states", "method": {"name": "r²SCAN, with Löwdin's projections of the states", "program": "our DFT code", "known_error": "In our tests on 61 crystals, our DFT code and VASP agreed within 0.05 eV on a centre and 1 point on a share nine times in ten, but another choice of orbitals often changes a share by 10 to 60% of itself, and typically moves a centre by 0.1 eV, or by 0.3 for an early metal's d and 0.7 for a metal's p."}, "notes": ["Our DFT code projects the states on free atoms' orbitals, made orthogonal by Löwdin's method, and our own script averages over energy, so counts and shares are approximate.", "A shell's centre is the mean energy of the middle 80% of its filled states, over all its element's atoms, and its marks are the means around their 10% and 90% points. Its count includes its share of the bonds, so a formally empty shell has one too.", "What a shell has below the lowest energy that is counted, as in the 2s bands of N, O and F, is left out, so its count can be short.", "Energies are from the valence-band top, and states are counted down to −12 eV, or −17 for Ga 4s and Te 5s. A shell may have gaps between its marks, so its centre is a mean and needn't be a level. Weight in a distant band can pull a mark far out, and the centre too.", "The shares of the highest filled and the lowest empty state are means over any states that are degenerate with them. Those within 0.3 eV can differ, since a flatter band nearby can outweigh that state.", "The rest of the states lies in shells that aren't named, such as most elements' outer s, or in no orbital, as between the atoms. Most metals' empty p shells aren't projected on, so their neighbours' counts and shares take in part of that weight.", "The d shell of Eu is wide enough to take in part of the neighbours' states, so its weight in the filled states can be too high.", "These states are calculated without spin–orbit coupling, which would split Eu 4f and Te 5p.", "The remaining notes are on the crystal's structure and ground state.", "r²SCAN puts Eu's filled 4f levels too high, which narrows the gap of a compound of divalent Eu or closes it, and its volume can be 5% too small. It also binds trivalent Eu too weakly, by about 0.6 eV for each Eu atom beyond its usual error, in our test against measurement.", "Beside the open 4f shell of trivalent Ce, Eu or Yb, the gap in r²SCAN usually opens at the 4f levels, and was 4 to 8 times too narrow in our tests on five oxides.", "r²SCAN can choose the wrong magnetic order, or give one to a crystal that really has none."], "caution": "The crystal's structure or ground state is in some doubt; see the notes after the results.", "structure": {"cell": {"a": 5.122, "c": 5.02}, "sites": [["Eu", "1a", 0, 0, 0], ["Ga", "1d", "1/3", "2/3", 0.5], ["Te", "1f", "2/3", "1/3", 0.5], ["O", "6l", 0.3704, 0.0081, 0.7149]], "relaxed_in": "r²SCAN", "starting_structure": "a calculated one, made by putting other elements into a structure from the Materials Project or the Crystallography Open Database and relaxing it with the learned potential PET-OMat"}, "values": {"filled_shells": {"Eu 5d": {"electrons_per_atom": 1.0, "centre_eV": -2.87, "lower_mark_eV": -5.5, "upper_mark_eV": -1.0}, "Eu 4f": {"electrons_per_atom": 6.2, "centre_eV": -0.93, "lower_mark_eV": -1.7, "upper_mark_eV": -0.2}, "Ga 4s": {"electrons_per_atom": 0.5, "centre_eV": -5.61, "lower_mark_eV": -8.0, "upper_mark_eV": -4.9}, "Ga 4p": {"electrons_per_atom": 0.7, "centre_eV": -3.61, "lower_mark_eV": -5.5, "upper_mark_eV": -2.0}, "Te 5s": {"electrons_per_atom": 0.7, "centre_eV": -9.1, "lower_mark_eV": -9.6, "upper_mark_eV": -8.7}, "Te 5p": {"electrons_per_atom": 1.2, "centre_eV": -5.14, "lower_mark_eV": -5.6, "upper_mark_eV": -3.8}, "O 2p": {"electrons_per_atom": 4.9, "centre_eV": -2.3, "lower_mark_eV": -5.4, "upper_mark_eV": -0.6}}, "shares_within_0.3_eV_of_the_valence_band_top_percent": {"Eu 4f": 55, "O 2p": 42, "the rest": 2}, "shares_within_0.3_eV_of_the_conduction_band_bottom_percent": {"Eu 4f": 85, "O 2p": 13, "the rest": 2}, "shares_of_the_highest_filled_state_percent": {"O 2p": 51, "Eu 4f": 47, "the rest": 2}, "shares_of_the_lowest_empty_state_percent": {"Eu 4f": 91, "O 2p": 6, "the rest": 2}, "other_spins_edge_below_the_valence_band_top_eV": 0.33, "other_spins_edge_above_the_conduction_band_bottom_eV": 3.25, "top_and_bottom_have_opposite_spins": false}, "ground_state": {"method": "r²SCAN", "program": "our DFT code", "energy_above_hull_meV_per_atom": 0, "magnetic_order": "ferromagnetic"}, "notes_on_the_results": {"notes": ["The remaining notes are on the crystal's structure and ground state.", "Its Eu has a moment of about 6 μB, which marks it as trivalent, or nearly so. The real trivalent ion has no moment in its ground state, since its orbital moment, which is left out here, cancels its spin. r²SCAN also puts its one empty majority-spin 4f level at or just above the Fermi level, which closes any real gap or makes it far too narrow.", "A distortion to a lower symmetry strains the crystal by up to 0.7% and shifts atoms by up to 0.01 Å, which is averaged out in the structure that is given."]}, "run_times": {"this_property": ["Our DFT code, r²SCAN single point with density of states (9 atoms, 294 k-points, 1,859-point k-mesh for the density of states, spin-polarised): 54 s on 16 vCPUs (AMD EPYC)."]}}